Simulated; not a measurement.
{"formula": "Ca2MgBiN", "space_group": "P4/mmm", "property": "Seebeck coefficient against doping and temperature", "of": {"carriers": "holes"}, "method": {"name": "Boltzmann equation at a constant relaxation time, on r²SCAN's bands with spin–orbit coupling", "program": "The DFT code and BoltzTraP2 26.3.1", "known_error": "In our tests on six undoped semimetals at 300 K, it had the wrong sign in four, and missed the measured coefficients by 9 to 177 μV/K. In later tests with the DFT code on ScAs and WSi₂, whose bands overlap by over 1 eV, it had the right signs, and missed their small coefficients by up to 7 μV/K. Our only test on a doped crystal whose bands overlap by over 0.1 eV in r²SCAN was Cu₃SbSe₄, which is really a semiconductor, and there it missed measured coefficients by up to 340 μV/K."}, "notes": ["BoltzTraP2 interpolated the bands from 431 k-points that symmetry leaves distinct, and misses further points near the edges by about 1 meV.", "Each mass is that of one parabolic band with as many holes and the same conductivity or Seebeck coefficient. Those are of the holes alone, and count the undoped crystal's own among them.", "The values without an axis are for grains of all orientations side by side.", "While one sign of carrier conducts, the coefficient depends on how the relaxation time changes with energy, and not on its length. The second set of values has scattering in proportion to the density of states, which in doped crystals missed measurements by more, nearly always falling short, and sometimes had the wrong sign. Among undoped semimetals it had the measured sign in CoSi, NbP, NbAs, TaAs and ScAs, but on r²SCAN's bands not in Fe₂VAl.", "Doping only moves the Fermi level in the static crystal's bands, which is crude at 10²¹ per cm³. Phonon drag and polarons are left out, and whether the crystal can be so doped or so heated isn't calculated."], "caution": "Some of these results are doubtful; see the notes after them.", "structure": {"cell": {"a": 4.936, "c": 4.358}, "sites": [["Ca", "2e", 0, 0.5, 0.5], ["Mg", "1a", 0, 0, 0], ["Bi", "1c", 0.5, 0.5, 0], ["N", "1b", 0, 0, 0.5]], "relaxed_in": "r²SCAN", "starting_structure": "a calculated one from the Alexandria database"}, "values": {"net_doping_per_cm3": [1e+18, 1e+19, 1e+20, 1e+21], "seebeck_coefficient_microvolt_per_K": {"300 K": [23, 33, 45, 19], "600 K": [11, 22, 67, 37], "900 K": [2, 11, 66, 54]}, "seebeck_coefficient_with_scattering_by_density_of_states_microvolt_per_K": {"300 K": [-70, -70, 22, -11], "600 K": [-42, -45, -11, -17], "900 K": [-24, -25, -18, -18]}, "seebeck_coefficient_by_axis_microvolt_per_K": {"a": {"300 K": [-7, 0, 19, 23], "600 K": [-32, -25, 24, 44], "900 K": [-55, -49, 10, 62]}, "c": {"300 K": [62, 72, 61, 16], "600 K": [66, 77, 94, 33], "900 K": [69, 77, 105, 49]}}, "conductivity_over_relaxation_time_1e18_per_ohm_m_s": {"300 K": [6.2, 6.5, 11, 48], "600 K": [7.9, 8.0, 11, 47], "900 K": [10, 10, 12, 46]}, "conductivity_over_relaxation_time_by_axis_1e18_per_ohm_m_s": {"a": {"300 K": [5.3, 5.3, 6.2, 25], "600 K": [6.6, 6.4, 6.6, 24], "900 K": [8.2, 8.1, 7.6, 24]}, "c": {"300 K": [7.9, 8.9, 21, 95], "600 K": [11, 11, 21, 94], "900 K": [14, 15, 22, 92]}}, "undoped_seebeck_coefficient_microvolt_per_K": {"300 K": 21, "600 K": 10, "900 K": 1}, "undoped_seebeck_coefficient_with_scattering_by_density_of_states_microvolt_per_K": {"300 K": -70, "600 K": -42, "900 K": -23}, "undoped_seebeck_coefficient_by_axis_microvolt_per_K": {"a": {"300 K": -7, "600 K": -33, "900 K": -56}, "c": {"300 K": 60, "600 K": 65, "900 K": 68}}, "undoped_conductivity_over_relaxation_time_1e18_per_ohm_m_s": {"300 K": 6.1, "600 K": 7.9, "900 K": 10}, "undoped_conductivity_over_relaxation_time_by_axis_1e18_per_ohm_m_s": {"a": {"300 K": 5.3, "600 K": 6.6, "900 K": 8.3}, "c": {"300 K": 7.8, "600 K": 11, "900 K": 14}}, "undoped_carriers_of_each_sign_per_cm3": {"300 K": 1.8e+19, "600 K": 2.9e+19, "900 K": 4.7e+19}, "fermi_level_below_the_valence_band_top_eV": {"300 K": [0.02, 0.03, 0.11, 0.54], "600 K": [0.0, 0.01, 0.1, 0.52], "900 K": [-0.01, 0.0, 0.09, 0.5]}, "conductivity_mass_in_electron_masses": {"300 K": [0.28, 0.28, 0.33, 0.59], "600 K": [0.32, 0.32, 0.35, 0.59], "900 K": [0.35, 0.36, 0.37, 0.61]}, "seebeck_mass_in_electron_masses": {"300 K": [0.64, 0.63, 0.55, 0.62], "600 K": [0.56, 0.56, 0.52, 0.61], "900 K": [0.53, 0.52, 0.51, 0.61]}, "highest_power_factor_over_relaxation_time_1e10_W_per_m_K2_s": {"300 K": 2.3, "600 K": 6.4, "900 K": 13}, "doping_at_that_power_factor_per_cm3": {"300 K": 1e+20, "600 K": 2e+20, "900 K": 1e+21}, "seebeck_coefficient_at_that_power_factor_microvolt_per_K": {"300 K": 46, "600 K": 62, "900 K": 54}, "overlap_of_these_bands_eV": 0.25}, "ground_state": {"method": "r²SCAN", "program": "dft", "energy_above_hull_meV_per_atom": 43, "magnetic_order": "none"}, "notes_on_the_results": {"notes": ["The undoped crystal's own electrons and holes change the coefficient by 10 μV/K or more up to 10²⁰ per cm³ at 300 K, up to 10²⁰ at 600 K and up to 10²⁰ at 900 K, and the second set's often at heavier doping and lower temperature too. Those values hang on the overlap, and on giving electrons and holes the same relaxation time. r²SCAN can close a real gap. HSE06 gives these bands no gap.", "The bands have an overlap of 0.25 eV, against an overlap of 0.32 eV without spin–orbit coupling. A narrow gap or an overlap can change much with the method, and these results with it.", "Within 0.3 eV of their top, the valence bands have maxima at a point near k = (0.12, 0, 0) (4 valleys). Here k is in the reciprocal axes of the conventional cell. Valleys with a barrier of under 15 meV between them count as one.", "If the real crystal has a gap, even HSE06 may leave it too narrow or closed, since the structure was relaxed without one, which can move the bonds that set it.", "The undoped values hang on the overlap, and the coefficient above all on the assumption that electrons and holes have the same relaxation time. At 300, 600 and 900 K the two sets disagree even in its sign, so the bands alone don't settle it.", "The highest power factor is sought among the dopings of 10¹⁷ to 10²¹ per cm³ that give the coefficient the carriers' own sign, and leave the Fermi level within 0.5 eV of the overlap. At 900 K it is still rising at one of those limits. At 300, 600 and 900 K its coefficient is under 100 μV/K in size, so the carriers' own conduction of heat would leave a poor thermoelectric.", "The remaining notes are on the crystal's structure and ground state.", "The ground state's bands, in r²SCAN, touch or overlap only slightly, and that functional can close a real gap."]}, "run_times": {"this_property": ["r²SCAN+SOC single point with band energies (5 atoms, 180 k-points, bands at 48 k-points): 13 s on 4 vCPUs (Intel Xeon).", "r²SCAN+SOC single point with band energies, 3 runs (5 atoms, 180 k-points): from 6 s (bands at 244 k-points) to 11 s (bands at 90 k-points) on 16 vCPUs, summing to 24 s.", "BoltzTraP2, band interpolation and Boltzmann transport (5 atoms, 5 bands, 431 irreducible k-points): 13 s on 4 vCPUs (AMD EPYC).", "BoltzTraP2, band interpolation and search for valleys (5 atoms, 5 bands, 431 irreducible k-points): 10 s on 4 vCPUs (AMD EPYC).", "Together these used 8.8 vCPU-minutes."]}}